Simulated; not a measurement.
{"formula": "Rh2ZnIn5", "space_group": "P4_2/m", "property": "relaxed structure and formation energy", "method": {"name": "r²SCAN", "program": "dft", "known_error": "On alloys and other crystals with few anions or none in our tests, it missed measured formation enthalpies by 0.05 eV per atom and volumes by 1.5% on average. Its competing phases and elements may have used any of our builds. Put on one zero, their energies agreed within 0.13 meV per atom in nine of ten, but about one magnetic run in fifty ended in another state."}, "notes": ["A learned potential took the relaxation's first steps, and DFT finished it. No distortion of lower symmetry was looked for, except any that an order of spins or orbitals brings, so the crystal may be unstable against one.", "The hull is built from a list of measured and predicted phases of these elements, in the same method. Most of those were relaxed by a learned potential and then loosely by DFT, which in a few left the potential's cell as it was.", "In our tests the cohesive energies of 22 transition metals missed by 0.4 eV per atom on average, and a compound carries its elements' errors in proportion.", "The states at the Fermi level are averaged over about 0.1 eV.", "A label such as In1 counts that element's sites, in the structure's order.", "The formation energy is relative to fcc Rh, hcp Zn and tetragonal In.", "Our list of phases has no other structure of this formula, so none was compared."], "structure": {"cell": {"a": 6.908, "c": 7.193}, "sites": [["Rh", "4j", 0.1547, 0.3422, 0], ["Zn", "2a", 0, 0, 0], ["In", "2b", 0.5, 0.5, 0], ["In", "8k", 0.1469, 0.6702, 0.2356]], "relaxed_in": "r²SCAN", "before_relaxation": {"source": "a guess, made by putting other elements into another crystal's structure, and relaxing or resizing it with learned potentials", "space_group": "P4_2/m", "cell": {"a": 6.888, "c": 7.19}, "sites": [["Rh", "4j", 0.1536, 0.3415, 0], ["Zn", "2a", 0, 0, 0], ["In", "2b", 0.5, 0.5, 0], ["In", "8k", 0.1464, 0.6698, 0.2369]]}}, "values": {"formation_energy_eV_per_atom": -0.394, "energy_above_hull_meV_per_atom": 0, "cohesive_energy_eV_per_atom": 3.44, "band_gap_eV": 0.0, "states_at_fermi_level_per_eV_per_atom": 0.45, "unenhanced_sommerfeld_coefficient_mJ_per_K2_per_mol_of_atoms": 1.06, "density_g_per_cm3": 8.18, "volume_Å3_per_atom": 21.45, "magnetic_order": "none", "dimensions_of_bonding": 3, "is_polar": false, "nearest_neighbours_Å": {"Rh–Zn": 2.59, "Rh–In": 2.62}, "neighbours": {"Rh": "1 Zn at 2.59 Å, 7 In at 2.62 to 2.83 Å and 1 Rh at 3.05 Å", "Zn": "2 Rh at 2.59 Å (180° apart) and 8 In (4 at 3.02 and 4 at 3.14 Å)", "In1": "2 Rh at 2.62 Å (180° apart) and 8 In (4 at 3.19 and 4 at 3.31 Å)", "In2": "3 Rh (1 at 2.63, 1 at 2.69 and 1 at 2.83 Å), 2 Zn at 3.02 and 3.14 Å and 4 In at 3.11 to 3.39 Å"}, "shortest_distances_of_other_pairs_Å": {"Zn–Zn": 3.6}, "lowest_mixture_of_other_formulas": [{"formula": "RhIn3", "space_group": "P4_2/mnm", "share_of_atoms": 0.833, "formation_energy_eV_per_atom": -0.392, "structure_is_from": "the Materials Project"}, {"formula": "RhZn3", "space_group": "I4/mmm", "share_of_atoms": 0.167, "formation_energy_eV_per_atom": -0.386, "structure_is_from": "Alexandria"}], "energy_above_that_mixture_meV_per_atom": -3}, "notes_on_the_results": {"notes": ["The relaxed crystal is itself among the listed phases, one built by analogy with a form of Co₂ZnIn₅.", "No lower state came from starting with parallel or opposed spins."]}, "run_times": {"relaxation_and_ground_state": ["The learned potential PET-MAD, first guess at the structure, which DFT may not use (16 atoms): 11 s on 4 vCPUs (AMD EPYC).", "r²SCAN single point, 3 runs (16 atoms): from 28 s (96 k-points, light settings) to 46 s (36 k-points, spin-polarised) on 4 vCPUs (Intel Xeon), summing to 1.8 min.", "r²SCAN single point, 9 runs: from 5 s (16 atoms, 96 k-points, spin-polarised, light settings) to 45 s (32 atoms, 4×4×4 k-mesh, spin-polarised, light settings) on 16 vCPUs, summing to 3.1 min.", "r²SCAN relaxation (16 atoms, 108 k-points, 4 steps): 20 s on 16 vCPUs (Intel Xeon).", "r²SCAN single point with band energies (16 atoms, 128 k-points, bands at 111 k-points): 49 s on 16 vCPUs (Intel Xeon).", "Together these used 76 vCPU-minutes."]}}